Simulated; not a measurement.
{"formula": "Cs3FeCl5", "space_group": "I4/mcm", "property": "refractive index and optical absorption", "method": {"name": "r²SCAN+U+rVV10 by independent particles, moved to HSE06's gap, without excitons, local fields, phonons or spin–orbit coupling", "program": "dft", "known_error": "We have no test on magnets, and in our tests on 54 other crystals with direct gaps over 1.2 eV, it missed the refractive index measured below the gap by 3% on average."}, "notes": ["In a magnet one shift for all transitions is crude, and those within an ion's own shell, which colour many such crystals, are missing.", "The onsets share the error of HSE06's gap. In our tests on 44 magnetic insulators of 3d metals, HSE06 missed the measured gap, mostly an edge of absorption, by 0.7 eV on average, and was usually too wide.", "Coordinates of k are in the reciprocal axes of the conventional cell.", "The remaining notes are on the crystal's structure and ground state.", "In our tests on five chlorides and bromides, the gap in r²SCAN with a U was up to 1.5 eV too narrow.", "r²SCAN+U+rVV10 can choose the wrong magnetic order, or give one to a crystal that really has none."], "caution": "The crystal's structure or ground state is in some doubt; see the notes after the results.", "structure": {"cell": {"a": 9.036, "c": 14.788}, "sites": [["Cs", "4a", 0, 0, 0.25], ["Cs", "8h", 0.1605, 0.6605, 0], ["Fe", "4b", 0, 0.5, 0.25], ["Cl", "4c", 0, 0, 0], ["Cl", "16l", 0.1438, 0.6438, 0.3447]], "relaxed_in": "r²SCAN+U+rVV10 (U = 2.5 eV on Fe)", "starting_structure": "a calculated one from the Alexandria database"}, "values": {"refractive_index_at_long_wavelengths": 1.66, "electronic_permittivity": 2.76, "refractive_index_at_589_nm": 1.68, "refractive_index_at_589_nm_by_polarisation": {"across c": 1.69, "along c": 1.68}, "birefringence_at_long_wavelengths": 0.005, "birefringence_at_589_nm": 0.006, "abbe_number": 42, "onset_of_direct_absorption_at_1_per_μm_eV": 3.99, "onset_above_band_gap_eV": 0.36, "onset_of_direct_absorption_at_10_per_μm_eV": 5.94, "direct_absorption_at_589_nm_per_μm": 0, "efficiency_of_an_ideal_solar_cell_0.5_μm_thick_by_direct_absorption_percent": 0.0}, "ground_state": {"method": "r²SCAN+U+rVV10", "program": "dft", "energy_above_hull_meV_per_atom": 13, "magnetic_order": "ferromagnetic", "kind_of_order_is_decided_in_this_method": false}, "notes_on_the_results": {"notes": ["Every transition is moved up by 0.71 eV, which makes the least direct gap 3.64 eV, as in HSE06. That is also its band gap, to within 0.02 eV.", "The transition across r²SCAN+U+rVV10's least direct gap, at the zone-boundary point k = (0.5, 0.5, 0), is forbidden or nearly so: its Kane energy 2|p|²/m is under 0.01 eV. No transition at that point up to 3.0 eV higher has a mean Kane energy of 1 eV.", "Direct absorption that is under 1 per μm, but can still matter in a thick piece, begins at the least direct gap of 3.64 eV.", "Some polarisation reaches 1 per μm at 3.98 eV, and each has done so by 4.93 eV. But they don't all reach it at once until 5.77 eV. By axis, it is first reached at 3.98 eV across c and 4.92 eV along c.", "Up to 11 eV, the mean ε₂, smoothed by 0.1 eV, has peaks of 0.14 at 4.1 eV, 0.81 at 6.1 eV, 3.5 at 9.0 eV and 3.2 at 9.7 eV.", "The remaining notes are on the crystal's structure and ground state.", "The magnetic order is undecided, since the lowest states are too close to rank with confidence.", "The gap depends on the order: in r²SCAN+U+rVV10 and on the same k-points, another state, with opposed spins and no net moment, has a gap that is 0.05 eV wider."]}, "run_times": {"this_property": ["HSE06 single point with band energies (18 atoms, 16 k-points, bands at 3 k-points, spin-polarised): 72 s on 16 vCPUs (Intel Xeon).", "r²SCAN+U+rVV10 single point with independent-particle optics (18 atoms, 75 k-points, 196 bands, k·p interpolation between the k-points, spin-polarised): 75 s on 16 vCPUs (Intel Xeon).", "r²SCAN+U+rVV10 single point with independent-particle optics (18 atoms, 75 k-points, 1 k-point for the optics, 52 empty bands, spin-polarised): 81 s on 16 vCPUs (Intel Xeon).", "Together these used 61 vCPU-minutes."]}}